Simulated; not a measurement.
{"formula": "Sc2RuGe", "space_group": "P4/mmm", "property": "relaxed structure and formation energy", "method": {"name": "r²SCAN", "program": "dft", "known_error": "On alloys and other crystals with few anions or none in our tests, it missed measured formation enthalpies by 0.05 eV per atom and volumes by 1.5% on average. Its competing phases and elements may have used any of our builds. Put on one zero, their energies agreed within 0.13 meV per atom in nine of ten, but about one magnetic run in fifty ended in another state."}, "notes": ["A learned potential took the relaxation's first steps, and DFT finished it. No distortion of lower symmetry was looked for, except any that an order of spins or orbitals brings, so the crystal may be unstable against one.", "The hull is built from a list of measured and predicted phases of these elements, in the same method. Most of those were relaxed by a learned potential and then loosely by DFT, which in a few left the potential's cell as it was.", "In our tests the cohesive energies of 22 transition metals missed by 0.4 eV per atom on average, and a compound carries its elements' errors in proportion.", "The states at the Fermi level are averaged over about 0.1 eV.", "The formation energy is relative to hcp Sc (ferromagnetic in r²SCAN, unlike the real metal; the moments lower that metal by about 40 meV per Sc atom), hcp Ru and diamond Ge.", "Our list of phases has no other structure of this formula, so none was compared."], "structure": {"cell": {"a": 4.497, "c": 3.41}, "sites": [["Sc", "2e", 0, 0.5, 0.5], ["Ru", "1a", 0, 0, 0], ["Ge", "1c", 0.5, 0.5, 0]], "relaxed_in": "r²SCAN", "before_relaxation": {"source": "a calculated one from the Alexandria database", "space_group": "P4/mmm", "cell": {"a": 4.539, "c": 3.394}, "sites": [["Sc", "2e", 0, 0.5, 0.5], ["Ru", "1a", 0, 0, 0], ["Ge", "1c", 0.5, 0.5, 0]]}}, "values": {"formation_energy_eV_per_atom": -0.688, "energy_above_hull_meV_per_atom": 110, "cohesive_energy_eV_per_atom": 5.25, "band_gap_eV": 0.0, "states_at_fermi_level_per_eV_per_atom": 0.42, "unenhanced_sommerfeld_coefficient_mJ_per_K2_per_mol_of_atoms": 0.98, "density_g_per_cm3": 6.35, "volume_Å3_per_atom": 17.24, "magnetic_order": "none", "dimensions_of_bonding": 3, "is_polar": false, "nearest_neighbours_Å": {"Sc–Ge": 2.82, "Sc–Ru": 2.82}, "neighbours": {"Sc": "4 Ru at 2.82 Å, 4 Ge at 2.82 Å and 6 Sc (4 at 3.18 and 2 at 3.41 Å)", "Ru": "8 Sc at 2.82 Å and 4 Ge at 3.18 Å", "Ge": "8 Sc at 2.82 Å and 4 Ru at 3.18 Å"}, "shortest_distances_of_other_pairs_Å": {"Ru–Ru": 3.41, "Ge–Ge": 3.41}, "lowest_mixture_of_other_formulas": [{"formula": "Sc6Ru5Ge", "space_group": "Immm", "share_of_atoms": 0.391, "formation_energy_eV_per_atom": -0.658, "structure_is_from": "Alexandria"}, {"formula": "Sc5Ge3", "space_group": "P6_3/mcm", "share_of_atoms": 0.348, "formation_energy_eV_per_atom": -0.919, "structure_is_from": "the Materials Project"}, {"formula": "ScRuGe", "space_group": "P-62m", "share_of_atoms": 0.261, "formation_energy_eV_per_atom": -0.849, "structure_is_from": "the Materials Project"}], "energy_above_that_mixture_meV_per_atom": 110}, "notes_on_the_results": {"notes": ["No lower state came from starting with parallel or opposed spins."]}, "run_times": {"relaxation_and_ground_state": ["The learned potential PET-MAD, first guess at the structure, which DFT may not use (4 atoms): 12 s on 4 vCPUs (AMD EPYC).", "r²SCAN single point, 11 runs: from 6 s (4 atoms, 448 k-points, light settings) to 25 s (8 atoms, 224 k-points, spin-polarised, light settings) on 4 vCPUs (Intel Xeon), summing to 2.2 min.", "r²SCAN relaxation (4 atoms, 504 k-points, 5 steps): 12 s on 4 vCPUs (Intel Xeon).", "r²SCAN relaxation (4 atoms, 3,146 k-points, 4 steps): 11 s on 16 vCPUs (Intel Xeon).", "r²SCAN single point with band energies (4 atoms, 576 k-points, bands at 291 k-points): 10 s on 4 vCPUs (Intel Xeon).", "Together these used 14 vCPU-minutes."]}}